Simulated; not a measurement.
{"material": "amorphous SiO₂/largely crystalline HfO₂ with an oxide layer of 75% P and 25% Ti", "family": "dipole layers between amorphous silica and largely crystalline hafnia", "design": {"dopant": "P", "codopant": "Ti", "share": 25}, "added_cations_1e14_per_cm2": {"P": 5.44, "Ti": 1.81}, "method": "Learned potentials made this structure. NEP89 quenched the two films, and PET-MAD relaxed them, and then, with every mass set to 25 u, melted the middle of the stack at 5000 K, held it at 3200 K for 4.5 ps, cooled it to 1400 K in 9 ps and then to 100 K, and relaxed it. r²SCAN at 500 eV (PAW, Γ point, dipole correction) then relaxed it for up to 12 steps, towards 0.12 eV/Å. Atoms tagged 0 stayed where the potentials put them, and those tagged 2 moved as one body. The undoped stacks' and crystalline oxides' values were calculated beforehand in the DFT code, with the same PAW files. A threshold shift is the vacuum step of a blank, which is the same stack with a layer of HfO₂, less this stack's. Each film's order is measured by the strongest Bragg peak of its outermost 12 cations, which is 1 in a perfect crystal. With only that many atoms, even a glass has a sizeable peak by chance. They are mostly atoms that are held during the melt, so either film can be less ordered nearer the layer. A cell counts only if a chain of bonds to oxygen joins the silica to the hafnia. By our own rule, a bond is within 1.25 times the sum of two covalent radii, or 3.1 Å for Ag, Cd, Hg, Tl, Pb, Bi and Po. This test wasn't applied to the blank's cells, or to those of the check against measurements. In trials with P alone, no chain of bonds joined the silica to the hafnia in 3 of 16 cells. The shift of such a cell is that of two separate faces with the oxide between them, and not of a bonded gate stack.", "check_against_measurements": "This method missed its check: for six elements, differences between mean shifts were 0.32 V off, where 0.25 was allowed and predicting no change gives 0.44. That supports a large change's direction, and not its size. The other quantities are unchecked. No measured shift was compared for P. Measured with Ti alone, in other stacks: about +0.25 V for 1 nm of its oxide (Maeng et al., Applied Physics Letters 96, 082905, 2010).", "limits": "There is no silicon channel, gate metal or fixed charge, and the layer was put at the interface by hand. The potentials have no explicit long-range electrostatics. PET-MAD's energies favour large dipoles more than r²SCAN's do, so it probably exaggerates differences between layers. The slab's free faces can set its gap. The melt's height is fixed by an assumed volume for each oxide, which the added thickness mostly repeats.", "zero_of_the_shifts": "The blank only adds HfO₂ to HfO₂, which should shift nothing, yet its vacuum step lies 0.26 ± 0.05 V from that of the stack with no layer, for an unknown cause. So the zero of these shifts is unsure by about that much, and those from the blank were mostly more negative than the measured ones.", "threshold_shift_of_all_cells_V": {"mean": -0.419, "standard_error": 0.09, "cells": 112, "mean_from_the_stack_with_no_layer": -0.178}, "r2SCAN": {"vacuum_step_hafnia_less_silica_eV": -0.794, "slab_gap_eV": 3.498, "highest_filled_state_shares": {"O": 0.91, "Si": 0.0, "Hf": 0.02, "Ti": 0.07, "P": 0.0}, "lowest_empty_state_shares": {"O": 0.22, "Si": 0.0, "Hf": 0.08, "Ti": 0.7, "P": 0.0}, "threshold_shift_V": -0.621, "largest_force_left_eV_per_angstrom": 0.116, "dopants": {"P": {"effective_coordination_number": 3.88, "oxygen_bond_angstrom": 1.537, "share_of_its_oxygens_on_Si": 0.17, "share_of_its_oxygens_on_Hf": 0.61}, "Ti": {"effective_coordination_number": 3.67, "oxygen_bond_angstrom": 1.825, "share_of_its_oxygens_on_Si": 0.0, "share_of_its_oxygens_on_Hf": 0.67}}, "strongest_Bragg_peak_of_the_outermost": {"Hf": 1.0, "Si": 0.65}, "fewest_bonds_to_cut_to_part_the_films": 1, "Si_O_Si_bridges": 46, "oxygens_on_one_Si": 4, "O_O_bonds": 0}, "structure_from_the_learned_potentials": {"cell_angstrom": [10.5, 10.5, 30.0], "elements": "O O O O O Si Si O Si Si Si O Si Si O O O Si O Si Si O O Si Si Si O O O O O Si O O O O O O O O Si O O O Si O O O O O O O O Si O O O Si Si O Si Si Si O Si O Si O O O O O Hf O O O Hf O Hf O O O O O O O Hf O O O Hf Hf O O O O Hf O O O O O O Hf Hf O Hf O Hf O O Hf O O Hf Hf O O Hf O Hf O Hf O Hf O Hf O O Hf O Hf O O Hf O O O O O O O Hf Hf O O O O Ti P O O O P P O O O Ti O P O O O O O P O O O P", "tags": "101011000000111100101101001100010011001110100001010111001011010010110110211222221212112212212221212111111112222111222112211211122212121221211211111111111111111111111111111", "positions_angstrom": [[10.038, 7.472, 10.768], [6.463, 9.793, 5.243], [8.441, 5.989, 12.208], [7.145, 3.904, 5.624], [5.952, 5.198, 12.514], [9.325, 0.812, 9.006], [5.062, 9.721, 6.081], [4.737, 3.018, 6.167], [2.286, 0.317, 6.16], [1.471, 7.931, 7.43], [6.609, 5.971, 8.516], [3.157, 4.156, 7.897], [2.129, 5.69, 11.698], [9.758, 5.946, 11.276], [1.252, 8.165, 9.001], [3.23, 4.78, 12.43], [5.326, 6.929, 8.142], [5.747, 4.28, 6.358], [2.401, 7.17, 12.209], [3.699, 2.698, 7.357], [0.36, 8.761, 10.201], [6.368, 7.622, 11.922], [3.79, 0.089, 5.524], [4.736, 4.233, 12.195], [8.681, 3.822, 6.192], [6.807, 9.943, 8.51], [9.892, 9.996, 9.787], [6.463, 9.18, 9.867], [4.597, 8.189, 5.971], [6.177, 4.528, 7.909], [0.676, 4.201, 8.536], [4.015, 2.396, 10.114], [8.748, 3.639, 7.812], [8.982, 10.395, 5.304], [0.577, 5.345, 12.026], [6.803, 5.88, 10.092], [1.889, 9.407, 6.872], [8.011, 6.479, 7.795], [9.735, 2.216, 9.732], [7.689, 0.746, 8.961], [2.144, 4.247, 9.146], [4.516, 2.015, 8.576], [4.89, 3.653, 10.674], [9.978, 0.842, 7.52], [9.97, 1.032, 5.904], [5.452, 10.163, 7.62], [8.366, 7.775, 5.481], [2.459, 2.895, 10.011], [2.732, 6.909, 7.177], [1.463, 9.367, 11.244], [0.962, 0.732, 5.296], [3.318, 9.398, 13.16], [3.988, 1.333, 11.38], [2.795, 8.657, 11.806], [9.45, 2.54, 5.545], [2.49, 1.681, 7.034], [5.654, 9.927, 12.392], [7.912, 9.303, 5.822], [5.637, 8.823, 11.183], [4.073, 8.607, 10.796], [9.066, 6.73, 6.536], [6.93, 6.155, 11.679], [4.341, 6.862, 6.832], [4.889, 5.607, 5.927], [3.942, 1.714, 12.985], [9.337, 5.275, 5.854], [9.732, 3.712, 9.081], [2.36, 1.955, 13.379], [0.046, 7.358, 6.866], [2.35, 5.546, 10.085], [9.347, 4.864, 10.133], [7.828, 9.237, 7.456], [9.628, 9.429, 23.217], [8.507, 9.473, 18.441], [1.474, 6.017, 20.996], [0.241, 0.679, 22.938], [6.96, 7.679, 24.308], [5.808, 2.429, 24.747], [4.369, 2.427, 23.228], [3.0, 9.421, 24.69], [1.704, 9.497, 20.202], [0.556, 5.93, 24.753], [0.689, 5.741, 17.136], [5.809, 5.932, 24.747], [1.883, 3.214, 17.453], [4.139, 2.447, 21.078], [6.961, 4.18, 24.313], [2.999, 5.924, 24.701], [0.357, 9.492, 16.851], [0.242, 4.178, 22.941], [9.626, 2.43, 23.22], [2.7, 7.681, 20.636], [2.963, 0.678, 22.742], [5.489, 4.177, 22.932], [3.0, 2.42, 24.706], [4.055, 5.968, 21.065], [9.627, 5.93, 23.216], [4.539, 0.592, 19.417], [0.557, 2.427, 24.757], [10.201, 3.912, 18.998], [6.882, 2.362, 20.772], [1.747, 2.493, 20.346], [3.239, 6.35, 16.771], [5.372, 5.998, 19.309], [0.146, 5.868, 19.492], [1.612, 7.433, 18.593], [8.294, 0.713, 20.608], [5.49, 7.676, 22.922], [4.372, 5.925, 23.227], [2.966, 7.665, 22.742], [8.248, 2.433, 24.685], [8.186, 7.851, 20.63], [2.117, 0.966, 18.312], [6.649, 7.582, 19.4], [1.709, 7.675, 24.327], [1.707, 4.174, 24.333], [8.216, 4.179, 22.728], [7.25, 1.03, 18.653], [0.164, 9.328, 18.749], [8.216, 0.683, 22.728], [6.957, 0.68, 24.311], [9.292, 5.839, 21.092], [2.961, 4.21, 20.618], [8.248, 9.43, 24.678], [10.433, 3.842, 16.623], [10.163, 2.046, 17.228], [5.419, 9.224, 19.492], [2.964, 4.167, 22.749], [0.558, 9.427, 24.754], [4.373, 9.426, 23.219], [5.299, 8.81, 14.724], [1.709, 0.675, 24.329], [9.797, 7.658, 19.411], [0.244, 7.68, 22.933], [8.131, 4.096, 20.554], [5.809, 9.429, 24.741], [8.248, 5.933, 24.68], [6.892, 9.639, 20.782], [8.218, 7.677, 22.726], [4.037, 9.356, 21.143], [4.131, 7.674, 19.189], [5.487, 0.679, 22.926], [5.526, 2.366, 19.306], [2.9, 0.684, 20.578], [8.054, 0.226, 16.305], [0.365, 0.864, 14.397], [6.625, 5.354, 20.681], [0.855, 3.274, 14.886], [0.421, 2.192, 18.971], [7.491, 10.33, 17.65], [4.216, 2.145, 17.386], [4.568, 0.707, 14.099], [4.824, 3.016, 13.242], [1.432, 1.884, 14.616], [2.11, 6.207, 17.672], [6.319, 5.567, 17.443], [4.522, 4.112, 19.257], [2.245, 5.188, 18.866], [9.77, 10.118, 15.493], [9.441, 8.903, 14.481], [2.744, 1.958, 17.274], [8.477, 4.455, 16.484], [6.132, 9.637, 17.598], [7.248, 3.562, 18.543], [2.39, 1.419, 15.8], [8.494, 5.608, 18.705], [7.62, 4.837, 17.702], [9.373, 9.456, 21.148], [9.392, 2.456, 21.095], [10.094, 0.677, 19.459], [4.789, 9.705, 13.714]]}, "structure_after_r2SCAN": {"cell_angstrom": [10.5, 10.5, 30.0], "elements": "O O O O O Si Si O Si Si Si O Si Si O O O Si O Si Si O O Si Si Si O O O O O Si O O O O O O O O Si O O O Si O O O O O O O O Si O O O Si Si O Si Si Si O Si O Si O O O O O Hf O O O Hf O Hf O O O O O O O Hf O O O Hf Hf O O O O Hf O O O O O O Hf Hf O Hf O Hf O O Hf O O Hf Hf O O Hf O Hf O Hf O Hf O Hf O O Hf O Hf O O Hf O O O O O O O Hf Hf O O O O Ti P O O O P P O O O Ti O P O O O O O P O O O P", "tags": "101011000000111100101101001100010011001110100001010111001011010010110110211222221212112212212221212111111112222111222112211211122212121221211211111111111111111111111111111", "positions_angstrom": [[10.018, 7.486, 10.749], [6.463, 9.793, 5.243], [8.417, 6.019, 12.197], [7.145, 3.904, 5.624], [5.966, 5.128, 12.516], [9.314, 0.822, 9.003], [5.062, 9.721, 6.081], [4.737, 3.018, 6.167], [2.286, 0.317, 6.16], [1.471, 7.931, 7.43], [6.609, 5.971, 8.516], [3.157, 4.156, 7.897], [2.113, 5.702, 11.686], [9.739, 5.967, 11.273], [1.245, 8.175, 8.998], [3.212, 4.8, 12.428], [5.326, 6.929, 8.142], [5.747, 4.28, 6.358], [2.394, 7.191, 12.15], [3.699, 2.698, 7.357], [0.342, 8.774, 10.192], [6.246, 7.562, 11.892], [3.79, 0.089, 5.524], [4.704, 4.216, 12.209], [8.681, 3.822, 6.192], [6.807, 9.943, 8.51], [9.866, 9.998, 9.771], [6.482, 9.162, 9.862], [4.597, 8.189, 5.971], [6.177, 4.528, 7.909], [0.676, 4.201, 8.536], [4.011, 2.382, 10.111], [8.748, 3.639, 7.812], [8.982, 10.395, 5.304], [0.56, 5.376, 12.024], [6.809, 5.858, 10.085], [1.889, 9.407, 6.872], [8.011, 6.479, 7.795], [9.728, 2.223, 9.732], [7.677, 0.758, 8.948], [2.143, 4.232, 9.146], [4.516, 2.015, 8.576], [4.859, 3.647, 10.682], [9.978, 0.842, 7.52], [9.97, 1.032, 5.904], [5.452, 10.163, 7.62], [8.366, 7.775, 5.481], [2.453, 2.875, 9.998], [2.732, 6.909, 7.177], [1.438, 9.395, 11.23], [0.962, 0.732, 5.296], [3.32, 9.389, 13.126], [4.014, 1.295, 11.345], [2.779, 8.682, 11.767], [9.45, 2.54, 5.545], [2.49, 1.681, 7.034], [5.666, 9.899, 12.371], [7.912, 9.303, 5.822], [5.61, 8.813, 11.154], [4.044, 8.67, 10.736], [9.066, 6.73, 6.536], [6.898, 6.128, 11.678], [4.341, 6.862, 6.832], [4.889, 5.607, 5.927], [3.923, 1.658, 12.953], [9.337, 5.275, 5.854], [9.73, 3.72, 9.083], [2.318, 1.808, 13.275], [0.046, 7.358, 6.866], [2.341, 5.531, 10.079], [9.347, 4.875, 10.131], [7.828, 9.237, 7.456], [9.582, 9.28, 23.067], [8.456, 9.342, 18.345], [1.438, 5.843, 20.849], [0.195, 0.53, 22.788], [6.913, 7.529, 24.158], [5.762, 2.28, 24.598], [4.323, 2.278, 23.078], [2.954, 9.271, 24.54], [1.663, 9.35, 20.079], [0.51, 5.78, 24.604], [0.647, 5.614, 16.996], [5.763, 5.783, 24.598], [1.845, 3.08, 17.302], [4.095, 2.292, 20.928], [6.914, 4.03, 24.164], [2.953, 5.774, 24.552], [0.27, 9.3, 16.721], [0.195, 4.028, 22.791], [9.579, 2.28, 23.07], [2.659, 7.527, 20.491], [2.917, 0.528, 22.593], [5.442, 4.028, 22.782], [2.954, 2.27, 24.556], [4.017, 5.824, 20.919], [9.581, 5.78, 23.066], [4.485, 0.433, 19.269], [0.51, 2.277, 24.607], [10.191, 3.792, 18.804], [6.832, 2.205, 20.618], [1.712, 2.354, 20.201], [3.159, 6.282, 16.589], [5.328, 5.853, 19.169], [0.102, 5.732, 19.342], [1.561, 7.312, 18.461], [8.24, 0.558, 20.45], [5.444, 7.526, 22.772], [4.325, 5.776, 23.077], [2.92, 7.516, 22.592], [8.201, 2.284, 24.536], [8.132, 7.697, 20.481], [2.045, 0.819, 18.178], [6.604, 7.434, 19.245], [1.662, 7.525, 24.177], [1.66, 4.025, 24.183], [8.17, 4.03, 22.579], [7.204, 0.896, 18.473], [0.12, 9.171, 18.622], [8.17, 0.534, 22.578], [6.911, 0.53, 24.161], [9.261, 5.684, 20.943], [2.91, 4.072, 20.466], [8.201, 9.28, 24.528], [10.384, 3.696, 16.513], [10.124, 1.895, 17.113], [5.375, 9.074, 19.343], [2.918, 4.018, 22.599], [0.511, 9.278, 24.605], [4.327, 9.276, 23.07], [5.282, 8.762, 14.689], [1.662, 0.526, 24.179], [9.741, 7.506, 19.266], [0.198, 7.53, 22.783], [8.061, 3.96, 20.419], [5.762, 9.28, 24.591], [8.202, 5.784, 24.53], [6.84, 9.491, 20.637], [8.172, 7.528, 22.576], [3.999, 9.203, 20.993], [4.088, 7.52, 19.047], [5.44, 0.53, 22.776], [5.469, 2.21, 19.152], [2.856, 0.532, 20.436], [8.026, 0.015, 16.155], [0.338, 0.642, 14.258], [6.586, 5.239, 20.562], [0.756, 3.074, 14.759], [0.347, 2.052, 18.868], [7.453, 10.169, 17.508], [4.15, 1.986, 17.258], [4.585, 0.676, 14.07], [4.749, 2.991, 13.246], [1.363, 1.699, 14.499], [2.06, 6.099, 17.519], [6.278, 5.432, 17.295], [4.492, 3.966, 19.124], [2.25, 5.082, 18.7], [9.716, 9.883, 15.324], [9.409, 8.654, 14.312], [2.676, 1.808, 17.146], [8.423, 4.289, 16.355], [6.098, 9.476, 17.452], [7.18, 3.426, 18.409], [2.329, 1.25, 15.677], [8.446, 5.454, 18.568], [7.566, 4.69, 17.563], [9.325, 9.301, 20.993], [9.358, 2.321, 20.909], [10.055, 0.518, 19.336], [4.792, 9.675, 13.688]]}, "notes_on_the_results": {"note": "This is one small cell. Its step scatters from cell to cell by 0.6 to 1.2 V, depending on the layer, so only the mean of many is a prediction. A state's shares are as the DFT code divides it among the atoms, and another division would give other shares. In 32 of the 112 cells in the mean, cutting 3 bonds or fewer would part the two films. The other 80 have a mean shift of −0.44 ± 0.11 V."}, "run_times": ["melt and quench of 2 cells with the learned potential PET-MAD, 64 runs (171 atoms): 2,286 to 6,537 s each on 4 vCPUs (AMD EPYC, Intel Xeon).", "r²SCAN relaxation, 127 runs (171 atoms): 95 to 1,172 s each on 16 vCPUs (AMD EPYC, Intel Xeon).", "HSE06 single point, 3 runs (171 atoms): 509 to 821 s each on 16 vCPUs (AMD EPYC, Intel Xeon)."]}